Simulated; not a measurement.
{"formula": "LaRhAl", "space_group": "Pnma", "property": "Bader charges", "method": {"name": "r²SCAN, with Bader's analysis of the density", "program": "our DFT code", "known_error": "In our tests on over 100 crystals, our DFT code's and VASP's mean charges of an element differed by 0.01 e in the median, and by about 0.3 e at most, in perchlorates, where our DFT code's match a calculation with all the electrons."}, "notes": ["A Bader charge is not an oxidation state: in a salt it's usually smaller, and in an alloy it also counts how the atoms share the space.", "Our own script averages the atoms' charges, and gives any maximum of the density on a bond between two like atoms of a non-metal or metalloid to those atoms.", "Electrons between the atoms, as in an electride, count as an atom's unless the density has a maximum there."], "caution": "The crystal's structure or ground state is in some doubt; see the notes after the results.", "structure": {"cell": {"a": 7.617, "b": 4.758, "c": 6.938}, "sites": [["La", "4c", 0.0382, 0.25, 0.1734], ["Rh", "4c", 0.3531, 0.25, 0.932], ["Al", "4c", 0.1785, 0.25, 0.6161]], "relaxed_in": "r²SCAN", "starting_structure": "a calculated one from the Open Quantum Materials Database"}, "values": {"mean_charges_e": {"La": 1.26, "Rh": -2.24, "Al": 0.98}, "mean_basin_volumes_Å3": {"La": 22.0, "Rh": 28.2, "Al": 12.6}}, "ground_state": {"method": "r²SCAN", "program": "our DFT code", "energy_above_hull_meV_per_atom": 17, "magnetic_order": "none"}, "notes_on_the_results": {"notes": ["The remaining notes are on the crystal's structure and ground state.", "The crystal lies 17 meV per atom above another structure of this formula, one from the Materials Project in space group Pnma too but with its atoms arranged differently."]}, "run_times": {"this_property": ["Our DFT code, r²SCAN single point with Bader charges (12 atoms, 350 k-points): 25 s on 16 vCPUs (Intel Xeon)."]}}